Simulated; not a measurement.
{"formula": "Rb3Ac3PuO8", "space_group": "R-3m", "property": "Bader charges", "method": {"name": "r²SCAN+U (U = 1 eV on Pu), with Bader's analysis of the density", "program": "our DFT code", "known_error": "In our tests on over 100 crystals, our DFT code's and VASP's mean charges of an element differed by 0.01 e in the median, and by about 0.3 e at most, in perchlorates, where our DFT code's match a calculation with all the electrons."}, "notes": ["Sites are numbered by element in the order of the structure's list, and are given only where an element's atoms differ by 0.05 e or more.", "A Bader charge is not an oxidation state: in a salt it's usually smaller, and in an alloy it also counts how the atoms share the space.", "Our own script averages the atoms' charges, and gives any maximum of the density on a bond between two like atoms of a non-metal or metalloid to those atoms.", "The values leave out spin–orbit coupling.", "The remaining notes are on the crystal's structure and ground state.", "r²SCAN+U can choose the wrong magnetic order, or give one to a crystal that really has none."], "caution": "The crystal's structure or ground state is in some doubt; see the notes after the results.", "values": {"mean_charges_e": {"Rb": 0.82, "Ac": 2.19, "Pu": 2.36, "O": -1.43}, "charges_of_unlike_sites_e": {"O1": -1.48, "O2": -1.41}, "mean_basin_volumes_Å3": {"Rb": 26.9, "Ac": 23.6, "Pu": 17.1, "O": 18.2}}, "structure": {"cell": {"a": 7.593, "c": 19.762}, "sites": [["Rb", "9d", 0.5, 0, 0.5], ["Ac", "9e", 0.5, 0, 0], ["Pu", "3a", 0, 0, 0], ["O", "6c", 0, 0, 0.2713], ["O", "18h", 0.1514, 0.8486, 0.056]], "relaxed_in": "r²SCAN+U (U = 1 eV on Pu)", "starting_structure": "a calculated one from the Alexandria database"}, "ground_state": {"method": "r²SCAN+U", "program": "our DFT code", "energy_above_hull_meV_per_atom": 37, "magnetic_order": "ferromagnetic", "kind_of_order_is_decided_in_this_method": false}, "notes_on_the_results": {"notes": ["The basins leave out 5% of the cell, where the density is under 0.001 electrons per bohr³.", "The remaining notes are on the crystal's structure and ground state.", "The ground state's moments on plutonium are the spins alone, without the orbital moments that spin–orbit coupling brings. The real moments on plutonium, and their order, may be quite different, or they may vanish.", "The magnetic order is undecided, since the lowest states are too close to rank with confidence. The spins lie 7.6 Å or more apart and hardly couple, so they would be paramagnetic at all but the lowest temperatures.", "The gap depends on the order: in r²SCAN+U and on the same k-points, another state, with opposed spins and no net moment, has a gap that is 0.05 eV wider."]}, "run_times": {"this_property": ["Our DFT code, r²SCAN+U single point with Bader charges (15 atoms, 128 k-points, spin-polarised): 25 s on 16 vCPUs (Intel Xeon)."]}}